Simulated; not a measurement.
{"formula": "NiZrF6", "space_group": "Fm-3m", "property": "effective masses", "method": {"name": "r²SCAN+U without spin–orbit coupling or phonons, as the bare bands' conductivity masses, averaged over each edge's carriers at 300 K", "program": "The DFT code and BoltzTraP2 26.3.1"}, "notes": ["The distance to the next band is the least at one k-point, among the states within 0.1 eV of the edge.", "The masses are averaged over magnetic domains.", "The moments are held in their order, which a real crystal may have lost at 300 K. Another order, even of nearly the same energy, can halve or double a heavy mass.", "These masses can depend strongly on the U, and with the same U two codes differed by a quarter in one of our tests. Real carriers in such a crystal may hop as small polarons, which are left out.", "The remaining notes are on the crystal's structure and ground state.", "In our tests on five chlorides and bromides, the gap in r²SCAN with a U was up to 1.5 eV too narrow. We have tested no fluoride, whose gap may be several eV too narrow.", "r²SCAN+U can choose the wrong magnetic order, or give one to a crystal that really has none."], "caution": "Some of these results are doubtful; see the notes after them.", "structure": {"cell": {"a": 8.011}, "sites": [["Ni", "4a", 0, 0, 0], ["Zr", "4b", 0.5, 0.5, 0.5], ["F", "24e", 0.249, 0, 0]], "relaxed_in": "r²SCAN+U (U = 2.4 eV on Ni)", "starting_structure": "a calculated one from the Materials Project"}, "values": {"electron_mass_mₑ": 45, "electron_density_of_states_mass_mₑ": 37, "effective_density_of_conduction_states_at_300_K_per_cm3": 5.6e+21, "distance_to_the_next_conduction_band_of_its_spin_eV": 0.0, "hole_mass_mₑ": 14, "hole_density_of_states_mass_mₑ": 33, "effective_density_of_valence_states_at_300_K_per_cm3": 4.7e+21, "distance_to_the_next_valence_band_of_its_spin_eV": 0.0}, "ground_state": {"method": "r²SCAN+U", "program": "dft", "energy_above_hull_meV_per_atom": 23, "magnetic_order": "antiferromagnetic"}, "notes_on_the_results": {"notes": ["Two bands of one spin meet at the conduction bottom, to within 5 meV.", "The magnetic cell is twice as large as the crystal's primitive cell. That folds the bands, so the next band can be the same one, brought from another wavevector."], "on_the_method": {"known_error": "We have no test on magnets or on bands as narrow as its electrons' and holes', whose masses depend strongly on the functional and the U, and whose real carriers often hop as small polarons."}}, "run_times": {"this_property": ["r²SCAN+U single point with band energies, 5 runs (16 atoms, 256 k-points, spin-polarised): from 10 s (bands at 1 k-point) to 38 s (bands at 320 k-points) on 16 vCPUs (AMD EPYC), summing to 2.0 min.", "BoltzTraP2, band interpolation and Boltzmann transport (16 atoms, 10 bands, 168 irreducible k-points): 8 s on 4 vCPUs (AMD EPYC).", "Together these used 32 vCPU-minutes."]}}